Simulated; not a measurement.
{"material": "CaMg₂ on AlN(10-10)", "family": "contacts to nitride semiconductors", "design": {"semiconductor": "AlN", "face": "(10-10)", "contact": "CaMg2"}, "name": "CaMg₂ on AlN(10-10)", "semiconductor": "AlN", "semiconductor_face": "(10-10)", "contact": "CaMg2", "contact_structure": "relaxed from COD 4313238", "contact_space_group": "P6_3/mmc", "spin": "none, so any magnetic order is left out", "terminating_element": null, "segregated_element": null, "method": "Periodic cells of alternating semiconductor and contact, each with two interfaces and its own orientation of the contact, which takes the strain. The learned potential PET-MAD chose each cell's endings and arrangement. Our DFT code then relaxed all but the semiconductor's middle in r²SCAN (PAW, 480 eV). A barrier joins r²SCAN's Fermi level to the bulk's HSE06 band edges through the electrostatic potential in that middle, with spin–orbit coupling in the valence edge. It and the interface energy are means of the cell's two interfaces. The interface energy is against the bulk semiconductor and the strained contact, whose strain energy is the learned potential's, at the chemical potentials given, which are in the middle of any range that is left free, and against the pure element for any added atoms. That with no reservoir has each cell at the potentials that favour it least, of those that the two crystals allow. A relaxation has settled once its forces are under 0.12 eV/Å and the next step promises under 0.03 eV, or once they are under 0.35 eV/Å and two steps have gained under 0.03 eV.", "check_against_measurements": {"summary": "This method failed its comparison with measurements on such contacts. Against published electron barriers of 13 contacts on GaN and AlN, it was 1.16 eV off (root mean square), though studies of n-type and p-type layers differ by more than that among themselves. Within one study, the difference between two contacts was 1.00 eV off, which is worse than the 0.42 eV of predicting none. AlGaN₂, BN, most compounds and interface energies are unchecked. That comparison came before the search was made to favour stoichiometric faces, and a rerun of most of its cases was still worse than predicting none. The calculated gaps of GaN and AlN are 3.15 and 5.61 eV, against a measured 3.43 (Liu et al., MRS Proceedings) and 6.02 (Physical Review B 82, 075208, 2010). So these values are this method's, and aren't known to be a real contact's.", "properties": {}}, "notes": ["every interface is clean and at 0 K; the search lets the outer 3 to 4 Å of each crystal mix, which for a reactive metal can take up most or all of the contact, as that may be only 11 Å thick", "the search is short and can miss the lowest arrangement, and the barriers have no image lowering or band bending", "the k-mesh is shifted to leave out the zone's centre, so states at a band's very edge aren't sampled; a negative barrier means that the Fermi level lies in the band, and its size is rough", "VASP supplied the band edges' small steps from the k-mesh to the true extrema, and the spin–orbit shift", "in choosing the cells, any more or less N than a stoichiometric face has was priced at whichever end of the semiconductor's range of chemical potentials favours it least"], "electron_barrier_eV": 2.42, "hole_barrier_eV": 3.19, "hse06_band_gap_eV": 5.61, "interface_energy_J_per_m2": 1.53, "interface_energy_with_no_reservoir_J_per_m2": 1.63, "values_are": "means over the cells", "cells_without_a_result": 0, "barrier_standard_error_eV": 0.19, "barrier_standard_error_is": "from the 0.27 eV by which such a contact's cells usually scatter", "chemical_potentials_against_the_elements_eV": {"Al": -1.63, "N": -1.63, "Ca": -0.2, "Mg": -0.1}, "cells": [{"contact_face": "(10-10)", "contact_strains_percent": [-0.2, -1.6], "area_angstrom2": 61.8, "formula": "Al72Ca12Mg16N72", "electron_barrier_eV": 2.33, "hole_barrier_eV": 3.28, "interface_energy_J_per_m2": 1.47, "k_mesh": [4, 4, 1], "largest_force_eV_per_angstrom": 0.006, "relaxation_settled": true, "thickest_mixed_layer_angstrom": 0.0, "contact_atoms": 28, "contact_atoms_over_3.6_angstrom_from_the_semiconductors": 18, "structure_from_the_learned_potential": {"lattice_angstrom": [[6.212, 0.0, 0.0], [0.0, 9.947, 0.0], [-1.556, 2.495, 37.123]], "species": ["Mg", "Mg", "Mg", "Ca", "Ca", "Ca", "Ca", "Al", "Al", "N", "N", "N", "N", "Al", "Al", "N", "N", "N", "Al", "N", "Al", "Al", "Al", "Al", "N", "Al", "Al", "N", "Al", "N", "N", "N", "N", "N", "N", "Al", "Al", "Al", "Al", "Al", "N", "Al", "N", "Al", "N", "Al", "N", "Al", "N", "Al", "N", "Al", "N", "Al", "N", "Al", "N", "Al", "N", "Al", "N", "Al", "N", "Al", "N", "Al", "N", "Al", "N", "Al", "N", "Al", "N", "Al", "N", "Al", "N", "Al", "N", "Al", "N", "Al", "N", "Al", "N", "Al", "N", "Al", "N", "Al", "N", "Al", "N", "Al", "N", "Al", "N", "Al", "N", "Al", "N", "Al", "N", "Al", "N", "Al", "N", "Al", "N", "Al", "N", "Al", "N", "Al", "N", "Al", "N", "Al", "N", "Al", "Al", "Al", "Al", "N", "N", "N", "N", "N", "N", "Al", "N", "Al", "Al", "N", "Al", "Al", "Al", "Al", "N", "Al", "N", "N", "N", "Al", "Al", "N", "N", "N", "N", "Al", "Al", "Ca", "Ca", "Ca", "Ca", "Mg", "Mg", "Mg", "Mg", "Mg", "Mg", "Mg", "Ca", "Ca", "Mg", "Mg", "Ca", "Ca", "Mg", "Mg", "Mg", "Mg"], "cartesian_positions_angstrom": [[6.176, 0.21, -14.925], [3.151, 0.212, -14.928], [1.56, 5.158, -14.103], [4.659, 3.218, -13.425], [4.661, 7.222, -13.313], [1.556, 7.99, -12.994], [1.555, 2.205, -12.891], [3.064, 4.949, -11.254], [0.04, 4.947, -11.251], [3.1, 3.051, -11.257], [0.003, 3.049, -11.257], [3.103, 8.017, -11.23], [0.001, 8.017, -11.231], [3.139, 9.899, -11.208], [6.176, 9.899, -11.207], [4.658, 5.559, -10.39], [1.551, 0.618, -10.386], [4.657, 0.588, -10.336], [4.657, 2.495, -10.337], [1.552, 5.554, -10.3], [4.658, 7.458, -10.296], [1.552, 7.436, -10.253], [1.552, 2.535, -10.236], [4.658, 4.972, -8.535], [4.658, 3.077, -8.547], [1.552, 9.953, -8.514], [4.658, 9.947, -8.506], [4.658, 8.051, -8.525], [1.552, 4.979, -8.488], [1.552, 8.062, -8.51], [1.552, 3.086, -8.489], [-0.0, 0.598, -7.642], [3.103, 0.598, -7.642], [6.202, 5.57, -7.637], [3.113, 5.57, -7.637], [3.117, 2.496, -7.609], [6.199, 2.496, -7.609], [6.206, 7.467, -7.606], [3.11, 7.467, -7.607], [3.105, 0.013, -5.819], [3.106, 8.062, -5.836], [3.109, 4.986, -5.819], [3.108, 3.087, -5.837], [6.213, 0.013, -5.819], [6.211, 8.062, -5.836], [6.209, 4.986, -5.819], [6.209, 3.087, -5.837], [1.553, 7.475, -4.931], [1.553, 5.576, -4.931], [1.553, 2.501, -4.931], [1.553, 0.602, -4.931], [4.659, 7.475, -4.931], [4.659, 5.576, -4.931], [4.659, 2.501, -4.931], [4.659, 0.602, -4.931], [4.659, 0.014, -3.138], [4.659, 8.062, -3.138], [4.659, 4.988, -3.138], [4.659, 3.089, -3.138], [1.553, 0.014, -3.138], [1.553, 8.062, -3.138], [1.553, 4.988, -3.138], [1.553, 3.089, -3.138], [3.106, 7.475, -2.242], [3.106, 5.576, -2.242], [3.106, 2.501, -2.242], [3.106, 0.602, -2.242], [6.212, 7.475, -2.242], [6.212, 5.576, -2.242], [6.212, 2.501, -2.242], [6.212, 0.602, -2.242], [6.212, 0.014, -0.448], [6.212, 8.062, -0.448], [6.212, 4.988, -0.448], [6.212, 3.089, -0.448], [3.106, 0.014, -0.448], [3.106, 8.062, -0.448], [3.106, 4.988, -0.448], [3.106, 3.089, -0.448], [4.659, 7.475, 0.448], [4.659, 5.576, 0.448], [4.659, 2.501, 0.448], [4.659, 0.602, 0.448], [1.553, 7.475, 0.448], [1.553, 5.576, 0.448], [1.553, 2.501, 0.448], [1.553, 0.602, 0.448], [1.553, 0.014, 2.242], [1.553, 8.062, 2.242], [1.553, 4.988, 2.242], [1.553, 3.089, 2.242], [4.659, 0.014, 2.242], [4.659, 8.062, 2.242], [4.659, 4.988, 2.242], [4.659, 3.089, 2.242], [6.212, 7.475, 3.138], [6.212, 5.576, 3.138], [6.212, 2.501, 3.138], [6.212, 0.602, 3.138], [3.106, 7.475, 3.138], [3.106, 5.576, 3.138], [3.106, 2.501, 3.138], [3.106, 0.602, 3.138], [3.106, 0.014, 4.931], [3.106, 8.062, 4.931], [3.106, 4.988, 4.931], [3.106, 3.089, 4.931], [6.212, 0.014, 4.931], [6.212, 8.062, 4.931], [6.212, 4.988, 4.931], [6.212, 3.089, 4.931], [1.554, 7.474, 5.819], [1.552, 5.576, 5.837], [1.55, 2.5, 5.819], [1.55, 0.602, 5.837], [4.658, 7.474, 5.819], [4.659, 5.577, 5.837], [4.662, 2.5, 5.819], [4.661, 0.602, 5.837], [4.665, 4.981, 7.606], [1.549, 4.981, 7.606], [1.542, 9.957, 7.608], [4.672, 9.957, 7.607], [4.669, 3.085, 7.637], [1.546, 3.085, 7.638], [4.659, 8.06, 7.641], [1.555, 8.059, 7.641], [3.106, 0.6, 8.488], [3.107, 5.576, 8.511], [3.108, 2.493, 8.488], [6.212, 5.565, 8.525], [0.001, 7.461, 8.506], [3.107, 7.468, 8.513], [0.0, 0.592, 8.545], [0.001, 2.487, 8.536], [3.108, 9.994, 10.234], [3.108, 4.949, 10.253], [0.002, 4.971, 10.298], [3.108, 3.067, 10.3], [0.002, 9.955, 10.334], [0.001, 8.048, 10.336], [3.108, 8.078, 10.385], [0.002, 3.072, 10.393], [1.52, 7.413, 11.204], [4.694, 7.414, 11.208], [1.557, 5.533, 11.231], [4.658, 5.532, 11.233], [1.558, 0.563, 11.253], [4.656, 0.564, 11.255], [1.597, 2.46, 11.252], [4.618, 2.461, 11.255], [3.106, 9.678, 12.888], [3.107, 5.51, 12.993], [6.213, 4.749, 13.315], [6.209, 0.733, 13.42], [3.107, 2.679, 14.099], [4.703, 7.681, 14.921], [1.514, 7.682, 14.924], [3.11, 0.244, 16.006], [3.105, 5.213, 16.093], [4.678, 2.736, 16.709], [1.527, 2.732, 16.704], [0.002, 9.605, 17.54], [-0.0, 5.813, 17.559], [3.108, 7.726, 17.734], [0.002, 2.751, 19.385], [3.107, 0.838, 19.563], [3.109, 4.632, 19.58], [4.632, 7.706, 20.417], [1.573, 7.705, 20.411], [0.001, 0.237, 21.03], [0.002, 5.217, 21.114]]}, "structure_relaxed_in_r2scan": {"lattice_angstrom": [[6.212, 0.0, 0.0], [0.0, 9.947, 0.0], [-1.554, 2.488, 37.222]], "species": ["Mg", "Mg", "Mg", "Ca", "Ca", "Ca", "Ca", "Al", "Al", "N", "N", "N", "N", "Al", "Al", "N", "N", "N", "Al", "N", "Al", "Al", "Al", "Al", "N", "Al", "Al", "N", "Al", "N", "N", "N", "N", "N", "N", "Al", "Al", "Al", "Al", "Al", "N", "Al", "N", "Al", "N", "Al", "N", "Al", "N", "Al", "N", "Al", "N", "Al", "N", "Al", "N", "Al", "N", "Al", "N", "Al", "N", "Al", "N", "Al", "N", "Al", "N", "Al", "N", "Al", "N", "Al", "N", "Al", "N", "Al", "N", "Al", "N", "Al", "N", "Al", "N", "Al", "N", "Al", "N", "Al", "N", "Al", "N", "Al", "N", "Al", "N", "Al", "N", "Al", "N", "Al", "N", "Al", "N", "Al", "N", "Al", "N", "Al", "N", "Al", "N", "Al", "N", "Al", "N", "Al", "N", "Al", "Al", "Al", "Al", "N", "N", "N", "N", "N", "N", "Al", "N", "Al", "Al", "N", "Al", "Al", "Al", "Al", "N", "Al", "N", "N", "N", "Al", "Al", "N", "N", "N", "N", "Al", "Al", "Ca", "Ca", "Ca", "Ca", "Mg", "Mg", "Mg", "Mg", "Mg", "Mg", "Mg", "Ca", "Ca", "Mg", "Mg", "Ca", "Ca", "Mg", "Mg", "Mg", "Mg"], "cartesian_positions_angstrom": [[6.149, 0.223, -14.918], [3.171, 0.223, -14.917], [1.555, 5.173, -14.106], [4.66, 3.257, -13.439], [4.659, 7.182, -13.336], [1.553, 8.057, -12.996], [1.553, 2.182, -12.883], [3.07, 4.968, -11.27], [0.036, 4.968, -11.27], [3.099, 3.074, -11.238], [0.007, 3.074, -11.238], [3.101, 8.033, -11.22], [0.004, 8.033, -11.22], [3.137, 9.925, -11.256], [6.181, 9.925, -11.256], [4.659, 5.579, -10.372], [1.553, 0.637, -10.368], [4.659, 0.591, -10.335], [4.659, 2.497, -10.353], [1.553, 5.557, -10.292], [4.659, 7.48, -10.308], [1.553, 7.444, -10.266], [1.553, 2.551, -10.236], [4.659, 4.982, -8.555], [4.659, 3.084, -8.535], [1.553, 9.967, -8.546], [4.659, 9.956, -8.532], [4.659, 8.062, -8.512], [1.553, 4.988, -8.501], [1.553, 8.07, -8.502], [1.553, 3.098, -8.47], [0.001, 0.602, -7.636], [3.105, 0.602, -7.636], [6.203, 5.577, -7.628], [3.115, 5.577, -7.628], [3.119, 2.5, -7.617], [6.199, 2.5, -7.617], [6.207, 7.476, -7.617], [3.11, 7.476, -7.617], [3.105, 0.015, -5.834], [3.106, 8.064, -5.826], [3.109, 4.988, -5.832], [3.109, 3.089, -5.826], [6.213, 0.015, -5.834], [6.212, 8.064, -5.826], [6.208, 4.988, -5.832], [6.209, 3.089, -5.826], [1.553, 7.475, -4.931], [1.553, 5.576, -4.931], [1.553, 2.501, -4.931], [1.553, 0.602, -4.931], [4.659, 7.475, -4.931], [4.659, 5.576, -4.931], [4.659, 2.501, -4.931], [4.659, 0.602, -4.931], [4.659, 0.014, -3.138], [4.659, 8.062, -3.138], [4.659, 4.988, -3.138], [4.659, 3.089, -3.138], [1.553, 0.014, -3.138], [1.553, 8.062, -3.138], [1.553, 4.988, -3.138], [1.553, 3.089, -3.138], [3.106, 7.475, -2.242], [3.106, 5.576, -2.242], [3.106, 2.501, -2.242], [3.106, 0.602, -2.242], [6.212, 7.475, -2.242], [6.212, 5.576, -2.242], [6.212, 2.501, -2.242], [6.212, 0.602, -2.242], [6.212, 0.014, -0.448], [6.212, 8.062, -0.448], [6.212, 4.988, -0.448], [6.212, 3.089, -0.448], [3.106, 0.014, -0.448], [3.106, 8.062, -0.448], [3.106, 4.988, -0.448], [3.106, 3.089, -0.448], [4.659, 7.475, 0.448], [4.659, 5.576, 0.448], [4.659, 2.501, 0.448], [4.659, 0.602, 0.448], [1.553, 7.475, 0.448], [1.553, 5.576, 0.448], [1.553, 2.501, 0.448], [1.553, 0.602, 0.448], [1.553, 0.014, 2.242], [1.553, 8.062, 2.242], [1.553, 4.988, 2.242], [1.553, 3.089, 2.242], [4.659, 0.014, 2.242], [4.659, 8.062, 2.242], [4.659, 4.988, 2.242], [4.659, 3.089, 2.242], [6.212, 7.475, 3.138], [6.212, 5.576, 3.138], [6.212, 2.501, 3.138], [6.212, 0.602, 3.138], [3.106, 7.475, 3.138], [3.106, 5.576, 3.138], [3.106, 2.501, 3.138], [3.106, 0.602, 3.138], [3.106, 0.014, 4.931], [3.106, 8.062, 4.931], [3.106, 4.988, 4.931], [3.106, 3.089, 4.931], [6.212, 0.014, 4.931], [6.212, 8.062, 4.931], [6.212, 4.988, 4.931], [6.212, 3.089, 4.931], [1.554, 7.475, 5.834], [1.553, 5.577, 5.826], [1.55, 2.501, 5.832], [1.55, 0.602, 5.826], [4.658, 7.475, 5.834], [4.659, 5.577, 5.826], [4.662, 2.501, 5.832], [4.662, 0.602, 5.826], [4.663, 4.989, 7.617], [1.548, 4.989, 7.617], [1.54, 9.96, 7.616], [4.672, 9.96, 7.616], [4.668, 3.091, 7.628], [1.544, 3.091, 7.628], [4.658, 8.063, 7.636], [1.554, 8.063, 7.636], [3.106, 0.611, 8.47], [3.106, 5.584, 8.502], [3.106, 2.502, 8.501], [6.212, 5.575, 8.512], [0.0, 7.47, 8.532], [3.106, 7.48, 8.547], [-0.0, 0.597, 8.535], [0.0, 2.496, 8.555], [3.106, 10.012, 10.236], [3.106, 4.957, 10.265], [-0.0, 4.994, 10.308], [3.106, 3.071, 10.292], [0.0, 9.957, 10.353], [-0.0, 8.051, 10.335], [3.106, 8.097, 10.369], [0.0, 3.092, 10.372], [1.522, 7.438, 11.257], [4.69, 7.438, 11.257], [1.557, 5.546, 11.22], [4.654, 5.546, 11.22], [1.56, 0.587, 11.238], [4.652, 0.587, 11.238], [1.589, 2.481, 11.27], [4.623, 2.481, 11.27], [3.106, 9.641, 12.881], [3.106, 5.571, 12.996], [6.212, 4.695, 13.334], [6.212, 0.77, 13.437], [3.107, 2.685, 14.102], [4.724, 7.683, 14.914], [1.489, 7.683, 14.915], [3.107, 0.237, 16.068], [3.107, 5.217, 16.149], [4.662, 2.727, 16.766], [1.55, 2.727, 16.764], [0.001, 9.605, 17.575], [0.001, 5.805, 17.591], [3.107, 7.719, 17.718], [0.001, 2.746, 19.497], [3.107, 0.833, 19.624], [3.107, 4.632, 19.641], [4.656, 7.701, 20.451], [1.555, 7.701, 20.449], [0.001, 0.245, 21.07], [0.001, 5.211, 21.15]]}}, {"contact_face": "(10-10)", "contact_strains_percent": [5.4, -6.9], "area_angstrom2": 61.8, "formula": "Al72Ca12Mg16N72", "electron_barrier_eV": 2.51, "hole_barrier_eV": 3.09, "interface_energy_J_per_m2": 1.58, "k_mesh": [4, 4, 1], "largest_force_eV_per_angstrom": 0.033, "relaxation_settled": true, "thickest_mixed_layer_angstrom": 0.0, "contact_atoms": 28, "contact_atoms_over_3.6_angstrom_from_the_semiconductors": 19, "structure_from_the_learned_potential": {"lattice_angstrom": [[3.106, 4.974, 0.0], [-9.318, 4.974, 0.0], [-1.141, 3.923, 37.76]], "species": ["Mg", "Mg", "Ca", "Mg", "Ca", "Ca", "Ca", "N", "N", "Al", "N", "Al", "Al", "Al", "N", "N", "Al", "N", "N", "N", "Al", "Al", "Al", "N", "Al", "Al", "Al", "N", "Al", "N", "N", "N", "N", "N", "N", "Al", "Al", "Al", "Al", "Al", "N", "Al", "N", "Al", "N", "Al", "N", "Al", "N", "Al", "N", "Al", "N", "Al", "N", "Al", "N", "Al", "N", "Al", "N", "Al", "N", "Al", "N", "Al", "N", "Al", "N", "Al", "N", "Al", "N", "Al", "N", "Al", "N", "Al", "N", "Al", "N", "Al", "N", "Al", "N", "Al", "N", "Al", "N", "Al", "N", "Al", "N", "Al", "N", "Al", "N", "Al", "N", "Al", "N", "Al", "N", "Al", "N", "Al", "N", "Al", "N", "Al", "N", "Al", "N", "Al", "N", "Al", "N", "Al", "N", "Al", "Al", "Al", "Al", "N", "N", "N", "N", "N", "N", "N", "Al", "Al", "Al", "Al", "N", "Al", "Al", "Al", "N", "N", "N", "N", "Al", "N", "Al", "Al", "N", "Al", "N", "N", "Al", "Ca", "Ca", "Ca", "Mg", "Ca", "Mg", "Mg", "Mg", "Mg", "Mg", "Mg", "Mg", "Ca", "Ca", "Ca", "Ca", "Mg", "Mg", "Mg", "Mg", "Mg"], "cartesian_positions_angstrom": [[-5.791, 8.263, -15.704], [-6.911, 5.37, -14.931], [-1.436, 1.008, -14.429], [-1.555, 4.749, -14.135], [-4.387, 3.018, -13.287], [1.357, 2.756, -13.004], [-4.585, 7.292, -12.996], [-3.113, 8.029, -11.257], [-3.149, 3.076, -11.252], [-6.237, 4.927, -11.205], [-6.211, 8.001, -11.222], [-0.011, 4.942, -11.194], [-3.059, 4.929, -11.19], [-6.223, 9.889, -11.208], [0.047, 3.081, -11.166], [-4.659, 5.586, -10.388], [-1.558, 2.502, -10.402], [1.553, 5.573, -10.355], [-7.774, 5.555, -10.339], [-1.546, 5.574, -10.319], [-1.558, 7.466, -10.308], [-4.659, 7.488, -10.245], [-7.76, 7.461, -10.226], [-1.562, 3.066, -8.559], [-4.657, 4.974, -8.517], [1.55, 4.994, -8.512], [-1.552, 4.956, -8.509], [-4.669, 3.088, -8.532], [-7.767, 4.981, -8.491], [-4.655, 8.062, -8.493], [1.564, 3.092, -8.483], [-6.206, 5.576, -7.638], [-3.108, 5.569, -7.64], [-0.002, 0.604, -7.632], [-0.006, 5.568, -7.633], [-3.105, 2.494, -7.632], [-0.017, 2.504, -7.619], [-3.095, 7.465, -7.604], [-6.21, 7.473, -7.588], [-3.106, 4.982, -5.822], [-3.107, 3.085, -5.844], [0.0, 4.986, -5.82], [-0.003, 3.088, -5.836], [-6.21, 4.985, -5.818], [-3.105, 8.062, -5.833], [-0.001, 0.017, -5.817], [-6.209, 8.065, -5.823], [-4.659, 2.501, -4.931], [-1.553, 5.576, -4.931], [-1.553, 2.501, -4.931], [1.553, 5.576, -4.931], [-4.659, 7.475, -4.931], [-4.659, 5.576, -4.931], [1.553, 2.501, -4.931], [-7.765, 5.576, -4.931], [-1.553, 4.988, -3.138], [-1.553, 3.089, -3.138], [1.553, 4.988, -3.138], [1.553, 3.089, -3.138], [-4.659, 4.988, -3.138], [-4.659, 3.089, -3.138], [-7.765, 4.988, -3.138], [-4.659, 8.062, -3.138], [-3.106, 2.501, -2.242], [0.0, 5.576, -2.242], [0.0, 2.501, -2.242], [0.0, 0.602, -2.242], [-3.106, 7.475, -2.242], [-3.106, 5.576, -2.242], [-6.212, 7.475, -2.242], [-6.212, 5.576, -2.242], [0.0, 4.988, -0.448], [0.0, 3.089, -0.448], [0.0, 0.014, -0.448], [-6.212, 8.062, -0.448], [-3.106, 4.988, -0.448], [-3.106, 3.089, -0.448], [-6.212, 4.988, -0.448], [-3.106, 8.062, -0.448], [-1.553, 2.501, 0.448], [1.553, 5.576, 0.448], [1.553, 2.501, 0.448], [-7.765, 5.576, 0.448], [-4.659, 2.501, 0.448], [-1.553, 5.576, 0.448], [-4.659, 7.475, 0.448], [-4.659, 5.576, 0.448], [1.553, 4.988, 2.242], [1.553, 3.089, 2.242], [-7.765, 4.988, 2.242], [-4.659, 8.062, 2.242], [-1.553, 4.988, 2.242], [-1.553, 3.089, 2.242], [-4.659, 4.988, 2.242], [-4.659, 3.089, 2.242], [0.0, 2.501, 3.138], [0.0, 0.602, 3.138], [-6.212, 7.475, 3.138], [-6.212, 5.576, 3.138], [-3.106, 2.501, 3.138], [0.0, 5.576, 3.138], [-3.106, 7.475, 3.138], [-3.106, 5.576, 3.138], [0.0, 0.014, 4.931], [-6.212, 8.062, 4.931], [-6.212, 4.988, 4.931], [-3.106, 8.062, 4.931], [0.0, 4.988, 4.931], [0.0, 3.089, 4.931], [-3.106, 4.988, 4.931], [-3.106, 3.089, 4.931], [1.552, 2.504, 5.821], [-7.765, 5.578, 5.831], [-4.661, 7.476, 5.815], [-4.661, 5.579, 5.825], [-1.553, 2.498, 5.823], [1.551, 5.573, 5.843], [-4.655, 2.496, 5.817], [-1.55, 5.574, 5.838], [-4.661, 4.982, 7.59], [-7.77, 4.99, 7.602], [-1.535, 4.982, 7.619], [1.546, 4.987, 7.629], [-1.554, 3.084, 7.636], [1.553, 3.087, 7.639], [-4.664, 8.066, 7.634], [-4.648, 3.086, 7.634], [-3.114, 5.58, 8.479], [-6.211, 5.577, 8.506], [0.007, 0.597, 8.52], [-3.102, 7.469, 8.482], [-6.217, 7.47, 8.509], [-0.003, 2.502, 8.52], [-3.096, 2.472, 8.519], [0.003, 5.558, 8.564], [-3.109, 4.992, 10.224], [-6.212, 4.983, 10.262], [-6.206, 9.958, 10.287], [-3.103, 8.068, 10.318], [-0.01, 3.079, 10.34], [-3.091, 3.098, 10.36], [-6.219, 8.043, 10.381], [0.006, 4.982, 10.401], [-1.594, 5.585, 11.179], [-1.554, 7.433, 11.178], [-4.632, 7.42, 11.163], [-4.659, 5.544, 11.232], [-7.818, 7.415, 11.23], [-7.759, 5.52, 11.255], [1.592, 5.537, 11.247], [-1.532, 2.425, 11.241], [-2.891, 5.014, 12.977], [-6.265, 5.39, 13.08], [2.793, 4.914, 13.198], [0.026, 3.159, 14.104], [-0.132, 6.823, 14.396], [-3.86, 7.44, 14.963], [-4.999, 4.591, 15.761], [-2.083, 4.672, 16.249], [-6.805, 7.13, 16.026], [0.926, 4.602, 16.894], [-0.535, 2.039, 16.911], [-4.367, 6.047, 18.134], [-7.746, 4.398, 17.901], [-4.211, 2.476, 18.072], [-1.508, 4.331, 19.682], [-7.272, 7.438, 19.854], [-1.329, 0.822, 19.621], [-5.193, 4.754, 20.771], [-3.574, 7.188, 20.878], [-3.651, 2.128, 21.504], [-8.229, 4.711, 21.705]]}, "structure_relaxed_in_r2scan": {"lattice_angstrom": [[3.106, 4.974, 0.0], [-9.318, 4.974, 0.0], [-1.01, 3.874, 37.926]], "species": ["Mg", "Mg", "Ca", "Mg", "Ca", "Ca", "Ca", "N", "N", "Al", "N", "Al", "Al", "Al", "N", "N", "Al", "N", "N", "N", "Al", "Al", "Al", "N", "Al", "Al", "Al", "N", "Al", "N", "N", "N", "N", "N", "N", "Al", "Al", "Al", "Al", "Al", "N", "Al", "N", "Al", "N", "Al", "N", "Al", "N", "Al", "N", "Al", "N", "Al", "N", "Al", "N", "Al", "N", "Al", "N", "Al", "N", "Al", "N", "Al", "N", "Al", "N", "Al", "N", "Al", "N", "Al", "N", "Al", "N", "Al", "N", "Al", "N", "Al", "N", "Al", "N", "Al", "N", "Al", "N", "Al", "N", "Al", "N", "Al", "N", "Al", "N", "Al", "N", "Al", "N", "Al", "N", "Al", "N", "Al", "N", "Al", "N", "Al", "N", "Al", "N", "Al", "N", "Al", "N", "Al", "N", "Al", "Al", "Al", "Al", "N", "N", "N", "N", "N", "N", "N", "Al", "Al", "Al", "Al", "N", "Al", "Al", "Al", "N", "N", "N", "N", "Al", "N", "Al", "Al", "N", "Al", "N", "N", "Al", "Ca", "Ca", "Ca", "Mg", "Ca", "Mg", "Mg", "Mg", "Mg", "Mg", "Mg", "Mg", "Ca", "Ca", "Ca", "Ca", "Mg", "Mg", "Mg", "Mg", "Mg"], "cartesian_positions_angstrom": [[-5.853, 8.239, -15.769], [-6.912, 5.311, -14.784], [-1.426, 1.018, -14.487], [-1.577, 4.811, -14.11], [-4.366, 3.065, -13.248], [1.352, 2.806, -13.004], [-4.587, 7.302, -12.99], [-3.116, 8.05, -11.235], [-3.15, 3.094, -11.219], [-6.244, 4.955, -11.25], [-6.213, 8.026, -11.208], [0.003, 4.965, -11.207], [-3.054, 4.953, -11.221], [-6.22, 9.922, -11.252], [0.049, 3.105, -11.141], [-4.658, 5.604, -10.387], [-1.557, 2.516, -10.398], [1.56, 5.587, -10.338], [-7.774, 5.566, -10.328], [-1.542, 5.581, -10.315], [-1.563, 7.476, -10.309], [-4.663, 7.506, -10.248], [-7.751, 7.471, -10.231], [-1.559, 3.076, -8.538], [-4.658, 4.986, -8.547], [1.555, 5.002, -8.528], [-1.549, 4.965, -8.524], [-4.668, 3.096, -8.516], [-7.768, 4.99, -8.513], [-4.656, 8.07, -8.478], [1.565, 3.099, -8.469], [-6.205, 5.58, -7.635], [-3.108, 5.574, -7.639], [0.002, 0.608, -7.624], [-0.003, 5.574, -7.628], [-3.105, 2.501, -7.637], [-0.014, 2.509, -7.624], [-3.096, 7.472, -7.611], [-6.21, 7.477, -7.594], [-3.107, 4.984, -5.835], [-3.107, 3.086, -5.834], [0.0, 4.988, -5.831], [-0.002, 3.089, -5.825], [-6.21, 4.987, -5.831], [-3.105, 8.062, -5.823], [-0.001, 0.018, -5.828], [-6.21, 8.066, -5.813], [-4.659, 2.501, -4.931], [-1.553, 5.576, -4.931], [-1.553, 2.501, -4.931], [1.553, 5.576, -4.931], [-4.659, 7.475, -4.931], [-4.659, 5.576, -4.931], [1.553, 2.501, -4.931], [-7.765, 5.576, -4.931], [-1.553, 4.988, -3.138], [-1.553, 3.089, -3.138], [1.553, 4.988, -3.138], [1.553, 3.089, -3.138], [-4.659, 4.988, -3.138], [-4.659, 3.089, -3.138], [-7.765, 4.988, -3.138], [-4.659, 8.062, -3.138], [-3.106, 2.501, -2.242], [0.0, 5.576, -2.242], [0.0, 2.501, -2.242], [0.0, 0.602, -2.242], [-3.106, 7.475, -2.242], [-3.106, 5.576, -2.242], [-6.212, 7.475, -2.242], [-6.212, 5.576, -2.242], [0.0, 4.988, -0.448], [0.0, 3.089, -0.448], [0.0, 0.014, -0.448], [-6.212, 8.062, -0.448], [-3.106, 4.988, -0.448], [-3.106, 3.089, -0.448], [-6.212, 4.988, -0.448], [-3.106, 8.062, -0.448], [-1.553, 2.501, 0.448], [1.553, 5.576, 0.448], [1.553, 2.501, 0.448], [-7.765, 5.576, 0.448], [-4.659, 2.501, 0.448], [-1.553, 5.576, 0.448], [-4.659, 7.475, 0.448], [-4.659, 5.576, 0.448], [1.553, 4.988, 2.242], [1.553, 3.089, 2.242], [-7.765, 4.988, 2.242], [-4.659, 8.062, 2.242], [-1.553, 4.988, 2.242], [-1.553, 3.089, 2.242], [-4.659, 4.988, 2.242], [-4.659, 3.089, 2.242], [0.0, 2.501, 3.138], [0.0, 0.602, 3.138], [-6.212, 7.475, 3.138], [-6.212, 5.576, 3.138], [-3.106, 2.501, 3.138], [0.0, 5.576, 3.138], [-3.106, 7.475, 3.138], [-3.106, 5.576, 3.138], [0.0, 0.014, 4.931], [-6.212, 8.062, 4.931], [-6.212, 4.988, 4.931], [-3.106, 8.062, 4.931], [0.0, 4.988, 4.931], [0.0, 3.089, 4.931], [-3.106, 4.988, 4.931], [-3.106, 3.089, 4.931], [1.552, 2.506, 5.834], [-7.764, 5.579, 5.82], [-4.662, 7.477, 5.828], [-4.661, 5.579, 5.815], [-1.554, 2.499, 5.834], [1.551, 5.573, 5.832], [-4.656, 2.497, 5.829], [-1.55, 5.574, 5.828], [-4.663, 4.987, 7.595], [-7.77, 4.996, 7.607], [-1.539, 4.986, 7.625], [1.543, 4.992, 7.634], [-1.56, 3.087, 7.632], [1.551, 3.091, 7.638], [-4.665, 8.07, 7.63], [-4.653, 3.09, 7.628], [-3.116, 5.587, 8.464], [-6.211, 5.584, 8.491], [0.005, 0.606, 8.499], [-3.106, 7.477, 8.505], [-6.217, 7.48, 8.535], [-0.008, 2.507, 8.534], [-3.104, 2.481, 8.54], [-0.001, 5.564, 8.547], [-3.119, 5.01, 10.227], [-6.213, 4.992, 10.264], [-6.203, 9.976, 10.284], [-3.104, 8.077, 10.311], [-0.026, 3.084, 10.336], [-3.101, 3.112, 10.35], [-6.218, 8.062, 10.373], [-0.003, 4.989, 10.405], [-1.602, 5.603, 11.158], [-1.557, 7.453, 11.22], [-4.629, 7.452, 11.211], [-4.662, 5.568, 11.211], [-7.824, 7.449, 11.25], [-7.759, 5.55, 11.221], [1.592, 5.55, 11.218], [-1.55, 2.436, 11.264], [-2.892, 4.994, 12.975], [-6.281, 5.47, 13.052], [2.777, 4.866, 13.181], [0.018, 3.136, 14.046], [-0.122, 6.839, 14.444], [-3.901, 7.522, 14.808], [-4.975, 4.619, 15.773], [-2.08, 4.693, 16.315], [-6.819, 7.127, 16.016], [0.934, 4.579, 16.975], [-0.513, 2.023, 16.898], [-4.355, 5.996, 18.243], [-7.722, 4.381, 17.952], [-4.186, 2.478, 18.152], [-1.448, 4.318, 19.747], [-7.249, 7.431, 19.951], [-1.262, 0.844, 19.642], [-5.148, 4.747, 20.908], [-3.499, 7.172, 20.972], [-3.562, 2.099, 21.584], [-8.142, 4.68, 21.864]]}}], "notes_on_the_results": {"notes": ["the search could add or remove atoms at the chemical potentials given, as if from a reservoir, and the interface energy includes what that gained; had the two crystals been their only source, with pure elements left over, the same cells would give 1.63 J/m², or less if those elements reacted in turn"]}, "run_times": ["structure search with the learned potential PET-MAD, 2 runs (172 atoms): 920 to 974 s each on 16 vCPUs (AMD EPYC).", "r²SCAN relaxation in our DFT code, 2 runs (172 atoms): 197 to 219 s each on 16 vCPUs (Intel Xeon).", "r²SCAN single point in our DFT code (172 atoms): 472 s on 16 vCPUs (Intel Xeon).", "r²SCAN single point in our DFT code (172 atoms): 355 s on 16 vCPUs (Intel Xeon)."]}